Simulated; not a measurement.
{"material": "Au₁₀In₃ with Pd on 6 of 20 Au sites", "family": "alloyed compounds of solder joints and wire bonds", "design": {"compound": "Au10In3", "pad_additive": "Pd", "pad_percent": 30, "solder_additive": "none", "solder_percent": 10}, "formula": "Au7Pd3In3", "started_from": "a measured structure of the plain compound (Zeitschrift für Metallkunde 73, 463, 1982; Crystallography Open Database 1510356)", "space_group_of_that_start": "P6_3/m", "method": "r²SCAN, at 0 K, with the cell and atoms relaxed and without spin–orbit coupling", "check_against_measurements": {"summary": "For plain compounds the change of volume passed its check against diffraction, where differences between two missed by 1.6 percentage points (root mean square, 106 crystals), or 2.1 for those of Fe and Co (19). So did an additive's effect on it in alloys without Fe or Co, missing by 0.8 in 10 series. The heat was compared with calorimetry on 52 crystals, and on 11 additions, whose effects it missed by 3.7 kJ for each mole of atoms, against a bar of 2.5, and the energy above rivals is unchecked.", "properties": {"change of volume": {"bar": "missed, with an error in an additive's effect of 1.01 percentage points in alloys with Fe or Co, the only ones that missed, against a bar of 1 and 1.7 for predicting no change", "least_change_taken_as_resolved": "2.2 percentage points"}, "heat of reaction": {"bar": "missed, with an error in a change of 11 kJ for each mole of atoms, against a bar of 8 and 27 for predicting no change", "least_change_taken_as_resolved": "11.1 kJ/mol of atoms"}}}, "warnings": "The compound is in the lowest of the ordered structures that were tried, which isn't always the one that is known, and it may form only when hot or under pressure. Most measured compounds of Cu, Ni, Fe and Co give out more heat than is calculated, so a positive heat needn't mean that one doesn't form. The rivals are the elements and a list of binary compounds, calculated in the same way, with no solid solutions or ternary compounds. Phonons aren't tested.", "volume_change_on_forming_from_the_solid_elements_percent": -7.81, "heat_of_formation_kJ_per_mole_of_atoms": -27.31, "energy_above_its_rivals_kJ_per_mole_of_atoms": -1.26, "rivals_lowest_mixture_by_shares_of_the_atoms": {"Au": 0.231, "Au10In3": 0.4, "Pd5In3": 0.369}, "largest_move_of_an_atom_on_relaxing_angstrom": 0.08, "largest_strain_of_the_cells_shape_percent": 1.2, "passes_the_test_of_stability": true, "test_of_stability": "On relaxing, no atom moves by over 0.6 Å and the cell's shape strains by at most 12%. The crystal also lies at most 5 kJ for each mole of atoms above its rivals, or, if the compound without additives already lies above its own rivals, at most 5 kJ more than that.", "volume_cubic_angstrom_per_atom": 17.47, "density_g_per_cm3": 14.934, "structure_before_relaxing": {"cell_angstrom": [[10.5135, 0.0, 0.0], [0.0, 4.7744, 0.0], [-5.2567, 0.0, 9.1049]], "symbols": ["Au", "Pd", "Pd", "Au", "Au", "Pd", "Pd", "Au", "Au", "Au", "Au", "Au", "Pd", "Pd", "Au", "Au", "Au", "Au", "Au", "Au", "In", "In", "In", "In", "In", "In"], "fractional_positions": [[0.66667, 0.5, 0.33333], [0.33333, 0.0, 0.66667], [0.5893, 0.5, 0.0236], [0.4107, 0.0, 0.9764], [0.5657, 0.0, 0.5893], [0.4343, 0.5, 0.4107], [0.9764, 0.5, 0.5657], [0.0236, 0.0, 0.4343], [0.1269, 0.5, 0.1774], [0.8731, 0.0, 0.8226], [0.9495, 0.0, 0.1269], [0.0505, 0.5, 0.8731], [0.8226, 0.5, 0.9495], [0.1774, 0.0, 0.0505], [0.207, 0.5, 0.4862], [0.793, 0.0, 0.5138], [0.7208, 0.0, 0.207], [0.2792, 0.5, 0.793], [0.5138, 0.5, 0.7208], [0.4862, 0.0, 0.2792], [0.364, 0.5, 0.105], [0.636, 0.0, 0.895], [0.259, 0.0, 0.364], [0.741, 0.5, 0.636], [0.895, 0.5, 0.259], [0.105, 0.0, 0.741]]}, "structure_after_relaxing": {"cell_angstrom": [[10.6167, 0.0, 0.0286], [0.0, 4.7212, -0.0], [-5.2837, -0.0, 9.0476]], "symbols": ["Au", "Pd", "Pd", "Au", "Au", "Pd", "Pd", "Au", "Au", "Au", "Au", "Au", "Pd", "Pd", "Au", "Au", "Au", "Au", "Au", "Au", "In", "In", "In", "In", "In", "In"], "fractional_positions": [[0.66578, 0.5, 0.33552], [0.33439, -0.0, 0.6644], [0.58833, 0.5, 0.02359], [0.40948, -0.0, 0.97411], [0.56566, -0.0, 0.591], [0.42981, 0.5, 0.40773], [0.97687, 0.5, 0.56617], [0.0258, -0.0, 0.43502], [0.12503, 0.5, 0.17553], [0.87792, -0.0, 0.8272], [0.95091, -0.0, 0.12516], [0.05019, 0.5, 0.87285], [0.81744, 0.5, 0.94728], [0.18319, 0.0, 0.05391], [0.20462, 0.5, 0.48755], [0.79862, -0.0, 0.51608], [0.71635, -0.0, 0.20416], [0.28332, 0.5, 0.79267], [0.51233, 0.5, 0.71834], [0.48621, -0.0, 0.28277], [0.36064, 0.5, 0.10531], [0.63673, -0.0, 0.89862], [0.26406, -0.0, 0.36425], [0.74128, 0.5, 0.63863], [0.88782, 0.5, 0.25175], [0.10724, -0.0, 0.74039]]}, "additives_sites": "One ordered arrangement, the lowest that the learned potential PET-MAD found on relaxing candidates. It also gave the starting volume.", "unused_percentage": "Where the design's additive is \"none\", nothing is added, and the percentage beside it has no effect.", "run_times": ["search of arrangements with the learned potential PET-MAD (26 atoms): 81 s on 16 vCPUs (AMD EPYC).", "r²SCAN relaxation of the cell, 2 runs (26 atoms): 696 to 1,720 s each on 16 vCPUs (Intel Xeon).", "r²SCAN bands in the DFT code (26 atoms): 217 s on 16 vCPUs (Intel Xeon)."]}